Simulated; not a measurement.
{"formula": "InN", "space_group": "P6_3mc", "property": "the elastic constants, and the bulk, shear and Young's moduli", "method": {"name": "small strains, starting from the crystal as relaxed in r²SCAN", "program": "VASP 6.6.1", "run_in": "r²SCAN", "as_run": ["VASP strained the relaxed crystal, in r²SCAN."], "in_general": "The cell is strained slightly along each independent direction, its atoms are relaxed, and the elastic constants are read from the stresses, in the ground state's own method and magnetic order. The moduli are Hill's means for a dense polycrystal at 0 K. They say how a perfect crystal gives at first, and nothing of when it yields or breaks. Our DFT code, VASP or ABINIT gives the forces and stresses, and our own scripts fit the constants to them. Outside our DFT code they also relax the atoms, and they correct VASP's stress for its cutoff."}, "notes": ["VASP strained the relaxed crystal, in r²SCAN."], "values": {"bulk_modulus_in_GPa": 139, "shear_modulus_in_GPa": 57, "Young's_modulus_in_GPa": 150}, "structure": {"cell": {"a": 3.547, "c": 5.723}, "sites": [["In", "2b", "1/3", "2/3", 0], ["N", "2b", "1/3", "2/3", 0.3793]], "relaxed_in": "r²SCAN", "starting_structure": "a measured one from the Crystallography Open Database"}, "notes_on_the_results": {"notes": ["Elastic constants in GPa (atoms relaxed under strains of about 2%, x along a and y in the plane of a and b): C₁₁ = 222, C₁₂ = 108, C₁₃ = 90.2, C₃₃ = 227, C₄₄ = 50.9.", "A polycrystal, by Hill's mean: bulk modulus 139 GPa, shear modulus 56.9 GPa, Young's modulus 150 GPa, Poisson's ratio 0.32."]}, "run_times": {"this_calculation": ["The learned potential PET-OMat, finite-difference Hessian to precondition DFT's relaxation, 4 runs (4 atoms): 11 to 13 s each on 4 vCPUs (AMD EPYC), summing to 46 s.", "VASP, r²SCAN relaxation in a fixed cell for the elastic constants, 2 runs (4 atoms, 5,733 k-points, 3 steps): 7.6 to 8.0 min each on 16 vCPUs (Intel Xeon).", "VASP, r²SCAN relaxation in a fixed cell for the elastic constants, 2 runs (4 atoms, 5,733 k-points, 3 steps): 11 to 14 min each on 32 vCPUs.", "Together these used 18 vCPU-hours."]}}